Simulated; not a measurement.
{"formula": "Bi2(SeO3)3", "space_group": "P2_1/c", "property": "vacancy", "of": {"defect": "Se vacancy", "site": ["Se", "4e", 0.0682, 0.7165, 0.1234], "charge": 0}, "method": {"name": "r²SCAN supercell, relaxed in a fixed cell", "program": "dft", "known_error": "In 25 pure metals the vacancy's energy was 0.3 eV from the measured one on average and up to 1.1 eV off, and five vacancies other than O's in compounds with a gap were 0.2 to 1.1 eV too low; no alloy or metallic compound was checked, and of magnetic compounds only two oxides, whose O vacancies were 0.3 and 0.9 eV too high."}, "notes": ["Those differ slightly, which adds to the error of any difference between the runs, and can by itself fail a check.", "It is in a supercell of 112 atoms that repeats every 9.5 Å.", "In the compound the chemical potential of Se is at most its element's, and wherever it is lower, the vacancy costs less by as much.", "Only the neutral defect was calculated, though in a crystal with a gap a charged one may cost less.", "An element's sites are numbered in the order in which the structure lists them.", "The values leave out spin–orbit coupling.", "The remaining notes are on the crystal's structure and ground state.", "With spin–orbit coupling a gap in r²SCAN is usually too narrow, so it needn't be nearer the real one than the gap without."], "caution": "The crystal's structure or ground state is in some doubt; see the notes after the results.", "values": {"formation_energy_with_its_atom_put_in_its_element_eV": 3.9, "the_same_with_no_atom_moved_eV": 8.57, "element_as": "trigonal Se (space group P3_121)", "change_of_net_moment_muB": 2.0}, "structure": {"cell": {"a": 13.543, "b": 4.735, "c": 15.402, "beta": 117.67}, "sites": [["Bi", "4e", 0.1534, 0.1377, 0.3439], ["Bi", "4e", 0.3313, 0.1332, 0.6887], ["Se", "4e", 0.0682, 0.7165, 0.1234], ["Se", "4e", 0.3293, 0.6224, 0.5185], ["Se", "4e", 0.4286, 0.5934, 0.8673], ["O", "4e", 0.0452, 0.6505, 0.7181], ["O", "4e", 0.057, 0.0506, 0.4326], ["O", "4e", 0.1567, 0.0551, 0.6827], ["O", "4e", 0.2131, 0.7039, 0.4109], ["O", "4e", 0.288, 0.6789, 0.6061], ["O", "4e", 0.2976, 0.0359, 0.293], ["O", "4e", 0.3179, 0.2377, 0.0102], ["O", "4e", 0.4127, 0.5573, 0.3395], ["O", "4e", 0.4892, 0.0337, 0.3003]], "relaxed_in": "r²SCAN", "starting_structure": "a measured one from the Crystallography Open Database"}, "ground_state": {"method": "r²SCAN", "program": "dft", "energy_above_hull_meV_per_atom": 0, "magnetic_order": "none"}, "notes_on_the_results": {"notes": ["Of the sites that DFT relaxed, the cheapest is Se1.", "Relaxing moves the nearest atoms: 3 O by between 0.39 Å inwards and 0.32 Å outwards. That counts only the distance from the site, and the whole move is up to 0.87 Å. The distances that shorten by 0.4 Å or more, to under 3.6 Å, are 1 O–O from 2.65 to 1.20 Å, 1 Bi–O from 2.60 to 2.07 Å, 1 Bi–O from 2.89 to 2.36 Å and 1 O–Se from 3.63 to 3.22 Å.", "The crystal's gap in r²SCAN is 3.98 eV, and the vacancy leaves 2.0 empty states in it, about 2.1 eV above the valence band.", "A learned potential (PET-OMat) gave DFT its first guesses. It also pushed the atoms around this vacancy to look for other minima, and the lowest that it reached in that way led DFT to a higher form. Nine further starting structures for DFT had a new bond between two of the vacancy's anions. Those gave no clearly lower form. Each guess in which two O had paired was also relaxed with spin on them from its first step. That gave the lowest form. Such a search can miss a still lower form. Also relaxed: Se3 from a starting structure with spin from the first step on a guess's pair of O, 0.20 eV higher (its largest move is O's 1.22 Å and its shortest new contact is O–O at 1.21 Å); Se2 from a starting structure with spin from the first step on a guess's pair of O, 0.24 eV higher (its largest move is O's 0.85 Å and its shortest new contact is O–O at 1.20 Å); Se1 from a starting structure with spin from the first step on a guess's pair of O, 0.42 eV higher (its largest move is O's 2.20 Å and its shortest new contact is O–O at 1.21 Å); Se3 from a starting structure with bonded anions, 0.45 eV higher; Se3 from a starting structure with spin from the first step on a guess's pair of O, 0.51 eV higher; Se3 from its first guess, 0.57 eV higher; Se3 from a pushed guess, 0.59 eV higher; Se1 from its first guess, 0.76 eV higher; Se2 from the undistorted crystal, 0.85 eV higher; Se2 from a starting structure with bonded anions, 0.89 eV higher; Se2 from its first guess, 0.92 eV higher; Se1 from a pushed guess, 1.15 eV higher. Part of that comparison is only on the relaxation's coarser k-points.", "The remaining notes are on the crystal's structure and ground state.", "The ground state's band edges weren't searched for again with spin–orbit coupling, so its gap with that may be too wide.", "Without spin–orbit coupling, a wide gap in r²SCAN of an oxide of Bi is typically within about 10% of the measured edge of absorption."]}, "run_times": {"this_property": ["The learned potential PET-OMat, relaxations of a supercell with a vacancy (111 atoms, 3 defect positions): 4.8 min on 16 vCPUs (Intel Xeon).", "r²SCAN relaxation in a fixed cell, 24 runs (4 k-points): from 98 s (112 atoms, 7 steps) to 9.3 min (111 atoms, spin-polarised, 17 steps) on 16 vCPUs, summing to 95 min.", "r²SCAN single point, 39 runs: from 27 s (56 atoms, 24 k-points) to 3.2 min (111 atoms, 12 k-points, spin-polarised) on 16 vCPUs, summing to 44 min.", "r²SCAN single point, 5 runs: from 28 s (56 atoms, 8 k-points) to 13 min (111 atoms, 12 k-points) on 4 vCPUs, summing to 37 min.", "r²SCAN single point (111 atoms, 4 k-points, spin-polarised): 5.7 min on 16 vCPUs (Intel Xeon).", "Together these used 42 vCPU-hours.", "Its runs, timed or not, include those on the perfect crystal, but not any shared ones behind its element's energy."]}}